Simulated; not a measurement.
{"formula": "EuAuSb", "space_group": "P6_3/mmc", "property": "formation and cohesive energy", "units": {"formation energy": "eV per atom", "cohesive energy": "eV per atom"}, "notes": ["The measured volume is a single paper's, mostly at room temperature, and other papers' can differ from it by 1 or 2%.", "These energies are for 0 K, without zero-point motion, and without spin–orbit coupling unless their method names it.", "The starting structure is a measured one from the Crystallography Open Database, with 6 atoms in the primitive cell.", "Each ground state has the lowest of a few collinear magnetic orders, which needn't be the real crystal's.", "A method without structure_from relaxed the crystal itself. Its time sums all of its runs on this crystal, with any search of magnetic orders. A method with structure_from starts from that ground state, whose runs its time leaves out, and so does one with relaxed_again_from, which then relaxes the crystal by its own method. Runs on elements and free atoms, which many crystals share, are mostly left out too. Machines differ, so like runs' times can differ severalfold. K-points are counted before symmetry."], "calculated": {"the local density approximation": [{"method": "LDA", "program": "our DFT code", "notes": ["Its PAW files were made for PBE, and in tests two programs' LDA formation energies typically differed by 0.01 eV per atom, and by 0.02 in oxides."], "values": {"formation energy": -0.906}, "volume_above_measured_percent": -8.6, "magnetic_order": "ferromagnetic", "vCPU_hours": 0.72, "longest_run": "Our DFT code, LDA single point (12 atoms, 432 k-points, spin-polarised): 81 s on 4 vCPUs (AMD EPYC)"}], "GGAs": [{"method": "AM05", "program": "VASP 6.6.1", "values": {"formation energy": -0.864}, "volume_above_measured_percent": -5.0, "magnetic_order": "ferromagnetic"}, {"method": "BLYP", "program": "our DFT code", "values": {"formation energy": -0.887}, "volume_above_measured_percent": 10.7, "magnetic_order": "ferromagnetic, undecided", "vCPU_hours": 0.41, "longest_run": "Our DFT code, BLYP single point (12 atoms, 300 k-points, spin-polarised): 52 s on 4 vCPUs (AMD EPYC)"}, {"method": "PBE", "program": "our DFT code", "values": {"formation energy": -0.873}, "volume_above_measured_percent": 1.6, "magnetic_order": "ferromagnetic", "vCPU_hours": 0.67, "longest_run": "Our DFT code, PBE single point (12 atoms, 324 k-points, spin-polarised): 51 s on 4 vCPUs (AMD EPYC)"}, {"method": "PBEsol", "program": "our DFT code", "values": {"formation energy": -0.89}, "volume_above_measured_percent": -5.1, "magnetic_order": "ferromagnetic", "vCPU_hours": 1.1, "longest_run": "Our DFT code, PBEsol single point (24 atoms, 216 k-points, spin-polarised): 65 s on 16 vCPUs (Intel Xeon)"}, {"method": "revPBE", "program": "our DFT code", "values": {"formation energy": -0.866}, "volume_above_measured_percent": 5.2, "magnetic_order": "ferromagnetic", "vCPU_hours": 0.66, "longest_run": "Our DFT code, revPBE single point (12 atoms, 324 k-points, spin-polarised): 61 s on 4 vCPUs (AMD EPYC)"}, {"method": "RPBE", "program": "our DFT code", "values": {"formation energy": -0.864}, "volume_above_measured_percent": 6.6, "magnetic_order": "ferromagnetic", "vCPU_hours": 0.58, "longest_run": "Our DFT code, RPBE single point (12 atoms, 324 k-points, spin-polarised): 49 s on 16 vCPUs (Intel Xeon)"}], "GGAs with dispersion forces": [{"method": "PBE+D3", "program": "our DFT code", "values": {"formation energy": -0.877}, "volume_above_measured_percent": -4.7, "magnetic_order": "ferromagnetic", "vCPU_hours": 0.75, "longest_run": "Our DFT code, PBE+D3 single point (12 atoms, 432 k-points, spin-polarised): 86 s on 4 vCPUs (AMD EPYC)"}, {"method": "revPBE+D3", "program": "our DFT code", "values": {"formation energy": -0.857}, "volume_above_measured_percent": -7.0, "magnetic_order": "ferromagnetic", "vCPU_hours": 0.8, "longest_run": "Our DFT code, revPBE+D3 single point (12 atoms, 160 k-points, spin-polarised, light settings): 35 s on 4 vCPUs (AMD EPYC)"}], "meta-GGAs": [{"method": "LAK", "program": "VASP 6.6.1", "values": {"formation energy": -0.888}, "volume_above_measured_percent": 6.7, "magnetic_order": "ferromagnetic, undecided"}, {"method": "r²SCAN", "program": "our DFT code", "values": {"formation energy": -0.995, "cohesive energy": 3.71}, "volume_above_measured_percent": 0.8, "magnetic_order": "ferromagnetic", "vCPU_hours": 0.89, "longest_run": "Our DFT code, r²SCAN single point with band energies (6 atoms, 648 k-points, bands at 374 k-points, spin-polarised): 50 s on 16 vCPUs (Intel Xeon)"}, {"method": "r²SCAN+D3", "program": "our DFT code", "values": {"formation energy": -0.998}, "volume_above_measured_percent": -1.9, "magnetic_order": "ferromagnetic", "vCPU_hours": 1.2, "longest_run": "Our DFT code, r²SCAN+D3 single point (12 atoms, 256 k-points, spin-polarised, light settings): 35 s on 16 vCPUs (Intel Xeon)"}, {"method": "r²SCAN+D4", "program": "our DFT code", "values": {"formation energy": -0.991}, "volume_above_measured_percent": -0.8, "magnetic_order": "ferromagnetic", "vCPU_hours": 0.65, "longest_run": "Our DFT code, r²SCAN+D4 single point with band energies (6 atoms, 648 k-points, bands at 27 k-points, spin-polarised): 29 s on 4 vCPUs (AMD EPYC)"}, {"method": "r²SCAN+rVV10", "program": "our DFT code", "values": {"formation energy": -0.989, "cohesive energy": 3.99}, "volume_above_measured_percent": -1.7, "magnetic_order": "ferromagnetic", "vCPU_hours": 1.3, "longest_run": "Our DFT code, r²SCAN+rVV10 single point (12 atoms, 256 k-points, spin-polarised, light settings): 44 s on 16 vCPUs (Intel Xeon)"}, {"method": "r²SCAN+rVV10, corrected for spin–orbit coupling", "program": "our DFT code", "structure_from": "r²SCAN+rVV10", "spin_orbit_shift_from": {"formation energy": "r²SCAN+rVV10+SOC in our DFT code"}, "values": {"formation energy": -0.994}, "vCPU_hours": 1.4, "longest_run": "Our DFT code, r²SCAN+rVV10+SOC single point with density of states (6 atoms, 144 k-points, 1,152-point k-mesh for the density of states): 3.2 min on 16 vCPUs (Intel Xeon)"}, {"method": "r²SCAN, corrected for spin–orbit coupling", "program": "our DFT code", "structure_from": "r²SCAN", "spin_orbit_shift_from": {"formation energy": "r²SCAN+SOC in our DFT code"}, "values": {"formation energy": -1.0}, "vCPU_hours": 0.66, "longest_run": "Our DFT code, r²SCAN+SOC single point with band energies (6 atoms, 144 k-points, bands at 16 k-points): 2.5 min on 4 vCPUs (AMD EPYC)"}], "hybrid functionals": [{"method": "HSE06", "program": "our DFT code", "values": {"formation energy": -0.973}, "volume_above_measured_percent": 3.3, "magnetic_order": "ferromagnetic, undecided", "vCPU_hours": 11, "longest_run": "Our DFT code, HSE06 relaxation (12 atoms, 54 k-points, spin-polarised, 4 steps): 8.0 min on 32 vCPUs (AMD EPYC)", "notes_on_the_results": {"notes": ["Its formation energy is from distorted bcc Eu (space group Cmme, antiferromagnetic in the lowest state that our search found in HSE06), fcc Au (space group Fm-3m) and rhombohedral Sb (space group R-3m)."]}}, {"method": "HSE06+D3", "program": "our DFT code", "values": {"formation energy": -1.003}, "volume_above_measured_percent": -5.1, "magnetic_order": "ferromagnetic, undecided", "vCPU_hours": 12, "longest_run": "Our DFT code, HSE06+D3 relaxation (12 atoms, 54 k-points, spin-polarised, 6 steps): 8.8 min on 32 vCPUs (AMD EPYC)", "notes_on_the_results": {"notes": ["Its formation energy is from distorted bcc Eu (space group Cmme, antiferromagnetic in the lowest state that our search found in HSE06+D3), fcc Au (space group Fm-3m) and rhombohedral Sb (space group R-3m)."]}}, {"method": "HSEsol", "program": "our DFT code", "values": {"formation energy": -0.987}, "volume_above_measured_percent": -1.0, "magnetic_order": "ferromagnetic, undecided", "vCPU_hours": 8.3, "longest_run": "Our DFT code, HSEsol relaxation (12 atoms, 54 k-points, spin-polarised, 4 steps): 6.5 min on 32 vCPUs (AMD EPYC)", "notes_on_the_results": {"notes": ["Its formation energy is from distorted bcc Eu (space group Cmme, antiferromagnetic in the lowest state that our search found in HSEsol), fcc Au (space group Fm-3m) and rhombohedral Sb (space group R-3m)."]}}, {"method": "PBE0", "program": "our DFT code", "values": {"formation energy": -0.99}, "volume_above_measured_percent": 3.2, "magnetic_order": "ferromagnetic, undecided", "vCPU_hours": 16, "longest_run": "Our DFT code, PBE0 relaxation (12 atoms, 54 k-points, spin-polarised, 4 steps): 13 min on 32 vCPUs (Intel Xeon)", "notes_on_the_results": {"notes": ["Its formation energy is from distorted bcc Eu (space group Cmme, antiferromagnetic in the lowest state that our search found in PBE0), fcc Au (space group Fm-3m) and rhombohedral Sb (space group R-3m)."]}}, {"method": "r²SCAN0", "program": "our DFT code", "values": {"formation energy": -1.084}, "volume_above_measured_percent": 2.5, "magnetic_order": "ferromagnetic, undecided", "vCPU_hours": 15, "longest_run": "Our DFT code, r²SCAN0 relaxation (12 atoms, 54 k-points, spin-polarised, 4 steps): 13 min on 32 vCPUs (AMD EPYC)", "notes_on_the_results": {"notes": ["Its formation energy is from distorted bcc Eu (space group Cmme, antiferromagnetic in the lowest state that our search found in r²SCAN0), fcc Au (space group Fm-3m) and rhombohedral Sb (space group R-3m)."]}}, {"method": "r²SCANh", "program": "our DFT code", "values": {"formation energy": -1.031}, "volume_above_measured_percent": 1.8, "magnetic_order": "ferromagnetic, undecided", "vCPU_hours": 8.0, "longest_run": "Our DFT code, r²SCANh relaxation (12 atoms, 54 k-points, spin-polarised, 4 steps): 6.7 min on 32 vCPUs (AMD EPYC)", "notes_on_the_results": {"notes": ["Its formation energy is from distorted bcc Eu (space group Cmme, antiferromagnetic in the lowest state that our search found in r²SCANh), fcc Au (space group Fm-3m) and rhombohedral Sb (space group R-3m)."]}}, {"method": "HSE06, corrected for spin–orbit coupling", "program": "our DFT code", "structure_from": "HSE06", "spin_orbit_shift_from": {"formation energy": "r²SCAN+SOC in our DFT code"}, "values": {"formation energy": -0.977}, "vCPU_hours": 0.49, "longest_run": "Our DFT code, r²SCAN+SOC single point with band energies (6 atoms, 144 k-points, bands at 16 k-points): 2.4 min on 4 vCPUs (AMD EPYC)", "notes_on_the_results": {"notes": ["Its formation energy is from distorted bcc Eu (space group Cmme, antiferromagnetic in the lowest state that our search found in HSE06), fcc Au (space group Fm-3m) and rhombohedral Sb (space group R-3m)."]}}]}, "without_a_value": [{"methods": ["B3LYP in our DFT code"], "why": "It ran, and gave no value of this that we count. Its report says: Elemental Sb couldn't be calculated in B3LYP, so there is no formation energy."}, {"methods": ["BEEF-vdW in VASP", "vdW-DF2 in VASP", "rev-vdW-DF2 in VASP", "optB86b-vdW in VASP", "optB88-vdW in VASP", "vdW-DF-cx in VASP", "vdW-DF3-opt2 in VASP", "rVV10 in VASP", "r²SCAN in VASP"], "why": "It gave no result. The electrons did not reach self-consistency."}, {"methods": ["SCAN in VASP"], "why": "Our set-up doesn't run it."}, {"methods": ["revTPSS in VASP"], "why": "Our set-up doesn't run it."}, {"methods": ["MS2 in VASP"], "why": "Our set-up doesn't run it."}, {"methods": ["OFR2 in VASP"], "why": "Our set-up doesn't run it."}]}